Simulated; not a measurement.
{"formula": "NaCrTiO4", "space_group": "Imma", "property": "magnetic ordering temperature, exchange couplings and magnons", "method": {"name": "r²SCAN+U (U = 1 eV on Cr and 1.4 eV on Ti) fit to collinear orders' energies, with a classical Monte Carlo", "program": "The DFT code and UppASD 6.0.2", "known_error": "On oxides and fluorides with a U it was mostly too low, and came within a quarter of the measured ordering temperature for 7 of 9 in our first test but only 1 of 11 in a second, where it gave 0.1 to 2 times the measured one, and it was far too high for a ferromagnetic iodide."}, "notes": ["These values belong to the calculated collinear order, which may well not be the real one, and another order would have others.", "The couplings are from the energies of collinear orders, with the relaxed crystal held. 15 runs were made, in cells of up to 28 atoms. The k-meshes have 32 to 64 points.", "The model leaves out anisotropy, which can hold a collinear order against a small gain.", "The Curie–Weiss temperature is much rougher than an ordering temperature, and can have the wrong sign where couplings compete.", "A coupling's neighbours are the number of such pairs that an atom of its first site has, on average.", "With the same couplings, quantum spins S would have mean-field and Curie–Weiss temperatures (S + 1)/S times as large as these classical ones.", "With a U the couplings and magnons may still be too strong. Classical spins order too low, which can hide that in the temperature.", "The remaining notes are on the crystal's structure and ground state.", "In our tests on oxides, the gap in r²SCAN with a U missed measured ones by 0.5 eV on average, and was about as often too wide as too narrow.", "r²SCAN+U can choose the wrong magnetic order, or give one to a crystal that really has none."], "caution": "Some of these results are doubtful; see the notes after them.", "values": {"neel_temperature_K": null, "mean_field_temperature_K": null, "curie_weiss_temperature_K": -6.4, "model_keeps_the_order": false, "magnon_bandwidth_meV": null, "mean_spins_with_what_they_induce_μB": {"Cr": 3.0}, "chief_couplings": [{"pair": "Cr–Cr", "distance_Å": 3.07, "neighbours": 2, "spins": "parallel", "J_meV": 0.65}, {"pair": "Cr–Cr", "distance_Å": 5.23, "neighbours": 4, "spins": "opposed", "J_meV": 0.03}, {"pair": "Cr–Cr", "distance_Å": 6.06, "neighbours": 4, "spins": "opposed", "J_meV": -0.55}, {"pair": "Cr–Cr", "distance_Å": 6.06, "neighbours": 6, "spins": "67% opposed", "J_meV": -0.02}, {"pair": "Cr–Cr", "distance_Å": 6.15, "neighbours": 2, "spins": "parallel", "J_meV": -0.36}, {"pair": "Cr–Cr", "distance_Å": 6.8, "neighbours": 4, "spins": "parallel", "J_meV": 0.0}]}, "structure": {"cell": {"a": 6.062, "b": 6.145, "c": 8.52}, "sites": [["Na", "4e", 0, 0.25, 0.6255], ["Cr", "4a", 0, 0, 0], ["Ti", "4c", 0.25, 0.25, 0.25], ["O", "8h", 0, 0.0409, 0.2365], ["O", "8i", 0.2127, 0.25, 0.0217]], "relaxed_in": "r²SCAN+U (U = 1 eV on Cr and 1.4 eV on Ti)", "starting_structure": "a calculated one from the Alexandria database"}, "ground_state": {"method": "r²SCAN+U", "program": "dft", "energy_above_hull_meV_per_atom": 47, "magnetic_order": "antiferromagnetic"}, "notes_on_the_results": {"notes": ["They are fitted to E = −Σ J e·e over pairs of unit vectors, so a positive J favours parallel spins. There are 7 couplings, out to 6.8 Å, which take in those of longer bonds. The fit misses the energies by 0.00 meV per spin, where those energies span 3.6 meV per spin.", "All of one atom's couplings add up to: Cr +2.73 meV. In such a sum each counts as positive where it favours this order. In the model, parallel spins lie 2.2 meV per spin above this order, with the structure held.", "Cooled in UppASD, the model ends in another collinear order, 0.03 meV per spin below this order. That gain is 2.2% of the cooled state's energy. In that state the Cr–Cr pairs at 6.06 Å that are opposed in this order have a mean cosine of 0.00, and the Cr–Cr pairs at 6.15 Å that are parallel in this order have a mean cosine of −1.00.", "In a classical Monte Carlo (UppASD) the cooled state orders at 6.4 K, against 11 K in mean field. Since that state isn't the collinear order that was calculated, neither of its temperatures is given as a value."]}, "run_times": {"this_property": ["r²SCAN+U single point, 5 runs (spin-polarised): from 6 s (14 atoms, 4×4×4 k-mesh) to 16 s (28 atoms, 36 k-points) on 4 vCPUs (AMD EPYC), summing to 61 s.", "r²SCAN+U single point, 10 runs (28 atoms, spin-polarised): from 7 s to 27 s (both of those: 32 k-points) on 16 vCPUs, summing to 1.8 min.", "UppASD, classical Heisenberg Monte Carlo temperature scan with the model's ground state (4 spins and 44 couplings per cell, supercells of some thousands of spins): 21 s on 16 vCPUs (Intel Xeon).", "Together these used 38 vCPU-minutes."]}}